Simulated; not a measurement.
{"material": "amorphous Ni₆₇Ca₁₆P₁₂W₅", "nominal_atomic_percent": {"Ca": 16.0, "Ni": 67.0, "P": 12.0, "W": 5.0}, "how_its_cells_were_made": "The learned potential PET-MAD-S 1.6 cooled 6 melts of about 100 atoms (starting temperature 1800 to 2100 K) at 19 to 23 K/ps, with its pressure corrected to DFT's, to 45% of their starting temperature, and then to 300 K in a few ps. VASP, in r²SCAN at one k-point, without spin, then relaxed each glass's atoms and volume at 0 K. So fast a quench leaves more disorder than a real glass has, and the composition may really crystallise or unmix.", "cell": "Number 6 of 6. One cell's values scatter about the glass's.", "atoms_in_the_cell": {"Ca": 16, "Ni": 67, "P": 12, "W": 5}, "structure": {"method": "A learned potential's quench, relaxed in r²SCAN by VASP.", "cubic_cell_side_angstrom": 11.264, "positions_angstrom": {"Ca": [[5.85, 10.51, 5.49], [7.59, 3.64, 1.31], [4.43, 1.76, 2.54], [7.9, 11.13, 8.52], [7.91, 2.0, 4.43], [4.4, 4.88, 6.03], [11.06, 4.54, 8.4], [2.71, 4.4, 11.26], [6.97, 10.68, 0.68], [5.04, 6.41, 1.12], [3.38, 1.63, 6.46], [6.16, 7.49, 7.76], [5.42, 2.4, 9.88], [10.99, 2.8, 0.06], [7.77, 4.95, 5.67], [10.51, 8.71, 4.6]], "Ni": [[4.38, 8.99, 0.21], [10.85, 5.71, 5.59], [1.85, 8.0, 4.22], [8.8, 8.38, 8.48], [3.65, 8.55, 5.56], [0.68, 2.11, 6.99], [0.51, 6.13, 0.4], [10.88, 7.32, 7.6], [9.33, 5.23, 10.78], [9.94, 9.87, 1.72], [5.71, 8.9, 3.1], [7.52, 8.22, 4.71], [2.49, 1.5, 0.11], [3.31, 10.39, 3.82], [6.76, 5.42, 10.13], [1.33, 7.46, 9.4], [2.2, 6.32, 2.2], [4.31, 0.11, 0.15], [6.6, 4.16, 8.08], [8.47, 2.64, 7.67], [0.06, 6.42, 3.21], [1.74, 2.08, 2.23], [8.66, 1.86, 10.35], [9.98, 4.99, 1.75], [4.96, 9.81, 9.33], [8.94, 9.02, 10.9], [1.33, 9.02, 7.38], [0.86, 8.39, 2.1], [1.77, 4.3, 6.54], [0.79, 10.53, 3.21], [10.48, 2.46, 2.93], [4.64, 5.02, 9.07], [0.28, 0.42, 1.26], [10.32, 3.24, 5.62], [0.92, 4.33, 2.34], [10.39, 7.25, 10.01], [2.33, 7.72, 0.27], [10.59, 1.03, 8.77], [3.37, 7.94, 7.83], [1.7, 2.15, 9.18], [1.9, 5.52, 4.46], [7.81, 6.4, 1.09], [3.26, 4.22, 3.03], [8.02, 8.31, 2.37], [3.31, 8.39, 2.41], [6.37, 8.16, 10.46], [9.01, 7.15, 6.32], [8.94, 6.38, 3.51], [6.55, 6.35, 3.38], [9.0, 10.99, 5.4], [2.58, 5.82, 8.37], [1.74, 10.44, 5.6], [3.38, 0.45, 9.3], [9.92, 11.17, 10.81], [8.65, 5.89, 8.42], [4.04, 6.47, 3.75], [3.53, 10.21, 7.39], [1.45, 0.02, 7.99], [4.08, 7.22, 9.89], [11.16, 0.94, 4.88], [2.27, 10.22, 1.01], [7.97, 10.39, 3.36], [0.27, 9.16, 11.25], [5.32, 0.5, 7.92], [10.78, 10.58, 6.86], [1.01, 0.07, 10.31], [9.07, 1.08, 1.43]], "P": [[2.04, 0.85, 4.08], [9.91, 0.2, 3.24], [2.85, 3.74, 8.4], [8.18, 7.08, 10.24], [9.88, 1.35, 6.7], [10.18, 4.47, 3.84], [5.47, 7.58, 4.92], [8.36, 9.23, 6.5], [6.31, 2.23, 6.98], [5.48, 4.39, 3.3], [8.24, 3.82, 9.54], [4.43, 10.24, 1.99]], "W": [[2.57, 9.49, 9.75], [1.28, 3.13, 4.42], [10.87, 9.6, 9.03], [10.02, 7.43, 1.33], [1.64, 6.85, 6.41]]}}, "density": {"method": "The volume that VASP's r²SCAN gave after the learned potential's quench.", "known_error": "Against 31 measured amorphous metals it was 3% high on average, and its root-mean-square error in a change was 9%.", "g_per_cm3": 6.81}, "resistivity": {"method": "Calculated by the Kubo–Greenwood formula, in r²SCAN without spin, by our plane-wave PAW DFT code, at 500 eV on a shifted 3×3×3 mesh. The formula's delta function is broadened to a half-width of 0.1 eV at 1/e of its height. The conductivity is averaged over the axes. The structure is VASP's relaxed one, with no thermal motion, so the temperature enters only by the Fermi function. Spin–orbit coupling, localisation beyond the cell, and a real sample's impurities, voids and surfaces are left out.", "known_error": "It narrowly missed our bar on 93 measured amorphous metals with under 40% of Mn, Fe and Co. It was about 10% low on average, and the root-mean-square error of the logarithm was 26% (32% among films), against 53% for one constant. By a split made afterwards, the 71 that are based on transition metals give 21% against 28%, with 83% of clearly different pairs in the right order, where our bar is 85%. All ten that measure over 300 µΩ cm came out at 0.4 to 0.7 of that. Only one of the 93 held nitrogen, and none was a boride or phosphide of an early transition metal.", "at_300_k_microohm_cm": 187.0, "at_other_broadenings_microohm_cm": {"0.05 eV": 204.0, "0.2 eV": 184.0, "0.4 eV": 184.0}, "notes_on_the_results": {"cautions": ["Among the checked alloys that were calculated at 100 to 200 µΩ cm, one constant did as well as this method (22%), so a small difference from another such alloy may not be real."]}}, "density_of_states": {"method": "Our sums over the same levels, in r²SCAN without spin, by our plane-wave PAW DFT code, each broadened by exp(−x²/s²) with s = 0.15 eV, and counting both spins.", "known_error": "It wasn't checked against measurements. A measured Sommerfeld coefficient is larger than the bare one, by the electrons' coupling to vibrations and spins.", "at_the_fermi_level_per_ev_and_atom": 0.75}, "run_times": ["r²SCAN ground state and Kubo–Greenwood sums in our DFT code (100 atoms): 275 s on 16 vCPUs (AMD EPYC)."]}